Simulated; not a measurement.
{"formula": "BaTaF7", "space_group": "P2_1/c", "property": "electric field gradients and quadrupole couplings", "method": {"name": "r²SCAN", "program": "dft", "known_error": "In our tests on 74 crystals, 83 quadrupole couplings of various elements lay typically 10% from the measured ones, and within 25% four times in five, though small ones can be far off."}, "notes": ["The gradients are for atoms at rest. Vzz is the tensor's principal value of largest size. A coupling is the size of eQVzz/h, for the isotope's tabulated quadrupole moment Q (Stone, IAEA, INDC(NDS)-0833, 2021). A site's number counts its element's sites in the structure's order.", "Spin–orbit coupling is left out, which can move the gradients at and beside Ta. In our tests it moved some heavy elements' by next to nothing, and Bi's in Bi₂Se₃ by over half.", "The remaining notes are on the crystal's structure and ground state.", "The gap of a halide in r²SCAN is typically 25 to 35% too narrow, by our tests.", "With spin–orbit coupling a gap in r²SCAN is usually too narrow, so it needn't be nearer the real one than the gap without."], "caution": "Some of these results are doubtful; see the notes after them.", "structure": {"cell": {"a": 4.891, "b": 9.844, "c": 12.999, "beta": 104.97}, "sites": [["Ba", "4e", 0.2462, 0.172, 0.4924], ["Ta", "4e", 0.354, 0.5106, 0.6815], ["F", "4e", 0.08, 0.6521, 0.667], ["F", "4e", 0.0847, 0.0938, 0.079], ["F", "4e", 0.2225, 0.0733, 0.2923], ["F", "4e", 0.2517, 0.5899, 0.0047], ["F", "4e", 0.3963, 0.6342, 0.325], ["F", "4e", 0.3725, 0.1002, 0.7076], ["F", "4e", 0.4921, 0.6076, 0.5781]], "relaxed_in": "r²SCAN", "starting_structure": "a calculated one from the Alexandria database"}, "values": {"sites": {"Ba": {"Vzz_1e21_V_per_m2": 12.1, "asymmetry": 0.32, "Vzz_axis": "at 81° to its shortest bond (to F)", "isotope": "137Ba", "quadrupole_coupling_size_MHz": 68.8, "highest_NQR_line_MHz": 35.0}, "Ta": {"Vzz_1e21_V_per_m2": -4.88, "asymmetry": 0.38, "isotope": "181Ta", "quadrupole_coupling_size_MHz": 374, "highest_NQR_line_MHz": 79.0}, "F1": {"Vzz_1e21_V_per_m2": 4.36, "asymmetry": 0.18}, "F2": {"Vzz_1e21_V_per_m2": 4.6, "asymmetry": 0.2}, "F3": {"Vzz_1e21_V_per_m2": 5.06, "asymmetry": 0.28}, "F4": {"Vzz_1e21_V_per_m2": -0.56, "asymmetry": 0.83}, "F5": {"Vzz_1e21_V_per_m2": 3.54, "asymmetry": 0.14}, "F6": {"Vzz_1e21_V_per_m2": 4.71, "asymmetry": 0.23}, "F7": {"Vzz_1e21_V_per_m2": 5.03, "asymmetry": 0.34}}}, "ground_state": {"method": "r²SCAN", "program": "dft", "energy_above_hull_meV_per_atom": 63, "magnetic_order": "none"}, "notes_on_the_results": {"notes": ["Where the asymmetry is near 1, Vzz's sign and axis say little.", "The remaining notes are on the crystal's structure and ground state.", "The crystal's relaxation moved far from the starting structure.", "The crystal lies 63 meV per atom above another structure of this formula, one from the Materials Project in space group Pa-3.", "The ground state's band edges weren't searched for again with spin–orbit coupling, so its gap with that may be too wide."]}, "run_times": {"this_property": ["r²SCAN single point with electric field gradients (36 atoms, 72 k-points): 14 s on 16 vCPUs (AMD EPYC)."]}}